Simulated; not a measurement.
{"formula": "Ti6ZnSn", "space_group": "Pm-3", "property": "phonon-limited electrical resistivity", "method": {"name": "An attempt at harmonic phonons and their coupling to each spin's electrons by linear response in PBEsol, without spin–orbit coupling", "program": "dft", "known_error": "It leaves out magnons and disorder of the spins, and in our tests it gave 0.24 to 0.79 times the measured resistivities of seven magnets that are ordered at 300 K, and Fe's current a polarisation of 21%, against 77% measured in a film (arXiv:2412.20531)."}, "notes": ["It's in PBEsol since we don't run r²SCAN's linear response on magnets."], "caution": "The crystal's structure or ground state is in some doubt; see the notes after the results.", "structure": {"cell": {"a": 5.149}, "sites": [["Ti", "6f", 0.244, 0, 0.5], ["Zn", "1a", 0, 0, 0], ["Sn", "1b", 0.5, 0.5, 0.5]], "relaxed_in": "r²SCAN", "starting_structure": "a calculated one from the Open Quantum Materials Database"}, "values": {"resistivity_300K_microohm_cm": null}, "ground_state": {"method": "r²SCAN", "program": "dft", "energy_above_hull_meV_per_atom": 35, "magnetic_order": "antiferromagnetic"}, "notes_on_the_results": {"notes": ["No value is given. PBEsol loses its moments, so the response would be of another state than the ground state's. Either state may be the real one.", "The remaining notes are on the crystal's structure and ground state.", "DFT often gives a metal weak moments that the real one lacks, so this one's may not be real.", "In its magnetic order, a distortion strains the crystal by up to 0.3%, which is averaged out in the structure that is given."]}, "run_times": {"this_property": ["PBEsol single point, 2 runs (16 atoms): 28 s (48 k-points, spin-polarised) and 42 s (350 k-points) on 4 vCPUs (Intel Xeon).", "PBEsol single point (16 atoms, 350 k-points, spin-polarised): 32 s on 16 vCPUs (Intel Xeon).", "PBEsol relaxation (16 atoms, 144 k-points, 5 steps): 12 s on 16 vCPUs (Intel Xeon).", "Together these used 16 vCPU-minutes."]}}